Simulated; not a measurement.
{"formula": "MgSn4Te5", "space_group": "R-3m", "property": "band gap", "method": {"name": "HSE06, without phonons or spin–orbit coupling, but for the values that name the coupling", "program": "dft"}, "notes": ["The change that spin–orbit coupling makes to the gap is from HSE06 made self-consistent with it.", "The gap with the coupling is the one to compare with measurement.", "In our tests on 16 gaps under 4 eV, HSE06 with the coupling was 0.2 eV narrower than measured on average, and it can be 1 eV narrower in an ionic crystal.", "Coordinates of k are in the reciprocal axes of the conventional cell."], "caution": "Some of these results are doubtful; see the notes after them.", "values": {"band_gap_eV": 0.21, "gap_type": "indirect", "valence_top_at": "Γ", "conduction_bottom_at": "zone-boundary point k = (0, 0.5, 1)", "least_direct_gap_eV": 0.37, "least_direct_gap_at": "Γ", "band_gap_with_spin_orbit_eV": 0.1, "least_direct_gap_with_spin_orbit_eV": 0.17}, "structure": {"cell": {"a": 4.434, "c": 54.104}, "sites": [["Mg", "3a", 0, 0, 0], ["Sn", "6c", 0, 0, 0.2007], ["Sn", "6c", 0, 0, 0.3981], ["Te", "3b", 0, 0, 0.5], ["Te", "6c", 0, 0, 0.0985], ["Te", "6c", 0, 0, 0.3037]], "relaxed_in": "r²SCAN+rVV10", "starting_structure": "a calculated one from the Alexandria database"}, "ground_state": {"method": "r²SCAN+rVV10", "program": "dft", "energy_above_hull_meV_per_atom": 26, "band_gap_eV": 0.0, "band_gap_with_spin_orbit_eV": 0.0, "magnetic_order": "none"}, "notes_on_the_results": {"notes": ["In so narrow a gap the coupling may have inverted the bands, which this calculation doesn't check.", "The remaining notes are on the crystal's structure and ground state.", "The ground state's bands, in r²SCAN+rVV10, touch or overlap only slightly, and that functional can close a real gap."], "on_the_method": {"known_error": "In our tests on 27 semiconductors to which it gave under 1 eV, HSE06 missed the measured gap by 0.2 eV on average."}}, "run_times": {"this_property": ["HSE06 single point with band energies, 10 runs (10 atoms): from 20 s to 48 s (both of those: 25 k-points, bands at 3 k-points) on 16 vCPUs, summing to 5.6 min.", "HSE06+SOC single point with band energies, 3 runs (10 atoms, 49 k-points): from 2.9 min (bands at 1 k-point) to 3.1 min (bands at 3 k-points) on 32 vCPUs (AMD EPYC), summing to 8.9 min.", "Together these used 6.2 vCPU-hours."]}}